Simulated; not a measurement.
{"material": "amorphous SiO₂/largely crystalline HfO₂ with an oxide layer of Tl, at 3.6×10¹⁴ cations/cm²", "family": "thinner and thicker dipole layers between amorphous silica and largely crystalline hafnia", "design": {"dopant": "Tl", "codopant": null, "share": 50, "cations": 4}, "added_cations_1e14_per_cm2": {"Tl": 3.63}, "method": "Learned potentials made this structure. NEP89 quenched the two films, and PET-MAD relaxed them, and then, with every mass set to 25 u, melted the middle of the stack at 5000 K, held it at 3200 K for 4.5 ps, cooled it to 1400 K in 9 ps and then to 100 K, and relaxed it. r²SCAN at 500 eV (PAW, Γ point, dipole correction) then relaxed it for up to 12 steps, towards 0.12 eV/Å. Atoms tagged 0 stayed where the potentials put them, and those tagged 2 moved as one body. The undoped stacks' and crystalline oxides' values were calculated beforehand in the DFT code, with the same PAW files. A threshold shift is the vacuum step of a blank, which is the same stack with a layer of HfO₂, less this stack's. The blank's layer has as many cations as this one. What HSE06 adds to the blank is taken from a blank with eight. No cell was tested for whether bonds still join the silica to the hafnia.", "check_against_measurements": "At this dose the method failed its check. With La, Al and Y, mean shifts from the blank were 0.165 V off, where predicting no shift gives 0.166, though the three came out in the measured order. From the stack with no layer, which wasn't the check's zero, they were 0.05 V off. The measured values were interpolated or scaled from other doses, and the other elements and quantities are unchecked at this one. No measured shift was compared for Tl.", "limits": "There is no silicon channel, gate metal or fixed charge, and the layer was put at the interface by hand. The potentials have no explicit long-range electrostatics. PET-MAD's energies favour large dipoles more than r²SCAN's do, so it probably exaggerates differences between layers. The slab's free faces can set its gap. The melt's height is fixed by an assumed volume for each oxide, which the added thickness mostly repeats.", "note": "This is one small glass. Its step scatters from glass to glass by 0.6 to 1.2 V, depending on the layer, so only the mean of many is a prediction. A state's shares are as the DFT code divides it among the atoms, and another division would give other shares.", "zero_of_the_shifts": "The blank only adds HfO₂ to HfO₂, which should shift nothing, yet its vacuum step lies 0.21 ± 0.05 V from that of the stack with no layer, for an unknown cause. So the zero of these shifts is unsure by about that much, and those from the blank were mostly more negative than the measured ones.", "threshold_shift_of_all_cells_V": {"mean": -0.675, "standard_error": 0.078, "cells": 127, "mean_from_the_stack_with_no_layer": -0.463}, "r2SCAN": {"vacuum_step_hafnia_less_silica_eV": -0.404, "slab_gap_eV": 3.997, "highest_filled_state_shares": {"O": 0.95, "Si": 0.0, "Hf": 0.05, "Tl": 0.0}, "lowest_empty_state_shares": {"O": 0.42, "Si": 0.01, "Hf": 0.37, "Tl": 0.2}, "threshold_shift_V": -1.192, "largest_force_left_eV_per_angstrom": 0.09, "dopants": {"Tl": {"effective_coordination_number": 5.53, "oxygen_bond_angstrom": 2.799, "share_of_its_oxygens_on_Si": 0.52, "share_of_its_oxygens_on_Hf": 0.74}}, "Si_O_Si_bridges": 43, "oxygens_on_one_Si": 10, "O_O_bonds": 0}, "structure_from_the_learned_potentials": {"cell_angstrom": [10.5, 10.5, 28.0], "elements": "O O Si O O O O O O Si Si O Si Si Si O O O Si O O O Si O O O Si Si O O Si O O O Si O Si O O Si O O O O O Si O Si O Si Si O O Si Si Si O O O O O Si O O O O Si Si O O O O Hf O O Hf Hf O O Hf O O O Hf O O O O O O O O O Hf O O O Hf Hf O O Hf O Hf O O Hf O Hf O Hf O O O Hf O Hf Hf O O O O O Hf Hf O Hf Hf Hf Hf O O O O O O Hf O O O O Hf O O Tl O O Tl Tl Tl", "tags": "011110111000001011111011111000010110111000100010011000110110111011010101211221211111222112112222112221111222212121111222221121121111112211222222111111", "positions_angstrom": [[4.499, 5.243, 8.104], [2.324, 2.734, 9.36], [5.666, 3.669, 11.45], [5.946, 4.826, 12.578], [5.865, 9.247, 14.447], [5.368, 9.921, 7.934], [5.813, 4.528, 10.083], [1.691, 2.074, 11.698], [2.499, 5.906, 13.379], [0.792, 3.009, 8.754], [7.914, 2.068, 6.48], [8.447, 5.785, 8.613], [2.76, 0.124, 5.74], [0.438, 2.083, 5.97], [7.908, 6.918, 9.652], [2.792, 8.955, 5.326], [10.154, 6.465, 14.051], [8.768, 8.333, 9.771], [10.322, 6.992, 15.544], [0.31, 5.434, 11.893], [4.324, 6.758, 10.432], [0.823, 3.657, 5.585], [7.318, 5.742, 12.576], [5.764, 1.041, 9.911], [0.064, 10.458, 10.676], [6.788, 2.5, 11.694], [2.711, 3.086, 10.878], [3.788, 9.513, 8.127], [1.086, 4.467, 8.036], [6.609, 2.054, 5.475], [2.963, 7.455, 6.157], [6.376, 7.041, 9.096], [4.731, 3.863, 5.85], [4.224, 2.901, 11.477], [5.233, 5.902, 9.41], [4.02, 1.155, 5.321], [1.884, 5.896, 11.896], [8.995, 8.994, 12.299], [7.119, 7.021, 13.518], [8.201, 5.135, 7.156], [9.337, 1.757, 5.727], [6.716, 5.608, 6.587], [2.085, 7.419, 11.256], [8.079, 3.522, 7.184], [2.84, 0.066, 7.359], [6.01, 0.874, 8.35], [2.526, 4.693, 11.015], [5.057, 2.26, 6.008], [9.622, 5.495, 6.386], [0.185, 1.557, 11.196], [6.763, 0.965, 11.169], [3.342, 8.028, 7.634], [1.396, 0.926, 5.28], [5.08, 5.308, 6.575], [4.979, 9.867, 13.186], [10.047, 5.049, 13.274], [7.493, 1.018, 7.671], [6.245, 10.4, 12.28], [8.484, 4.725, 13.053], [1.676, 6.366, 6.174], [7.798, 6.286, 11.128], [9.149, 9.593, 10.798], [10.283, 2.605, 9.96], [4.261, 6.503, 5.776], [3.518, 9.295, 9.763], [0.153, 3.807, 14.106], [0.707, 5.04, 6.523], [3.54, 8.104, 10.875], [0.707, 1.94, 7.552], [9.744, 1.668, 12.479], [5.08, 1.998, 7.62], [8.092, 0.308, 10.566], [9.043, 4.695, 21.181], [2.378, 10.249, 18.972], [6.864, 7.781, 17.575], [3.792, 2.108, 22.287], [7.292, 2.109, 22.289], [5.406, 2.585, 18.564], [5.54, 6.057, 22.662], [7.869, 8.867, 13.898], [5.013, 0.549, 16.617], [5.473, 5.342, 18.99], [10.433, 9.802, 17.66], [5.423, 9.158, 17.274], [0.288, 8.831, 20.905], [9.044, 3.253, 22.711], [3.791, 8.831, 20.902], [10.254, 5.837, 16.637], [8.676, 2.31, 15.98], [3.795, 6.109, 20.703], [7.111, 4.966, 16.965], [1.066, 7.946, 15.78], [7.286, 8.83, 20.904], [9.036, 9.943, 21.189], [7.289, 6.111, 20.703], [9.037, 0.809, 22.661], [1.95, 4.817, 19.036], [0.209, 5.867, 18.6], [5.539, 9.947, 21.192], [7.296, 3.58, 20.895], [2.04, 3.25, 22.705], [4.088, 1.143, 18.62], [4.187, 8.737, 12.269], [3.166, 1.051, 15.512], [8.979, 8.099, 15.535], [0.292, 6.111, 20.702], [5.544, 4.697, 21.18], [5.54, 0.812, 22.668], [0.288, 7.354, 22.292], [2.926, 9.718, 16.034], [3.79, 7.355, 22.291], [1.685, 7.276, 18.528], [9.035, 8.499, 22.716], [7.392, 10.286, 17.147], [7.037, 1.271, 15.802], [4.011, 0.513, 13.703], [7.428, 6.046, 18.546], [0.29, 2.108, 22.285], [2.039, 6.055, 22.658], [3.794, 3.579, 20.893], [2.04, 0.808, 22.658], [0.287, 0.86, 20.702], [2.906, 2.001, 17.252], [8.747, 8.868, 17.406], [7.286, 7.355, 22.292], [3.842, 5.073, 16.859], [5.467, 3.936, 17.133], [2.039, 9.942, 21.186], [9.924, 1.928, 14.457], [3.521, 6.119, 18.536], [3.956, 7.864, 17.615], [9.028, 4.814, 19.083], [5.741, 2.774, 15.529], [9.158, 7.379, 18.667], [3.797, 0.86, 20.704], [2.039, 8.498, 22.714], [1.801, 8.996, 17.522], [5.308, 9.989, 19.023], [7.287, 0.861, 20.705], [0.292, 3.58, 20.891], [5.537, 8.502, 22.72], [2.043, 4.694, 21.18], [9.04, 6.057, 22.66], [5.542, 3.255, 22.706], [4.52, 6.707, 14.744], [8.216, 0.328, 14.418], [1.151, 1.2, 14.995], [0.298, 1.977, 18.291], [2.747, 3.846, 14.403], [1.426, 9.193, 13.553]]}, "structure_after_r2SCAN": {"cell_angstrom": [10.5, 10.5, 28.0], "elements": "O O Si O O O O O O Si Si O Si Si Si O O O Si O O O Si O O O Si Si O O Si O O O Si O Si O O Si O O O O O Si O Si O Si Si O O Si Si Si O O O O O Si O O O O Si Si O O O O Hf O O Hf Hf O O Hf O O O Hf O O O O O O O O O Hf O O O Hf Hf O O Hf O Hf O O Hf O Hf O Hf O O O Hf O Hf Hf O O O O O Hf Hf O Hf Hf Hf Hf O O O O O O Hf O O O O Hf O O Tl O O Tl Tl Tl", "tags": "011110111000001011111011111000010110111000100010011000110110111011010101211221211111222112112222112221111222212121111222221121121111112211222222111111", "positions_angstrom": [[4.499, 5.243, 8.104], [2.289, 2.749, 9.412], [5.519, 3.699, 11.511], [5.778, 4.878, 12.612], [5.575, 9.318, 14.462], [5.368, 9.921, 7.934], [5.694, 4.524, 10.128], [1.547, 2.062, 11.725], [2.302, 6.06, 13.396], [0.792, 3.009, 8.754], [7.914, 2.068, 6.48], [8.447, 5.785, 8.613], [2.76, 0.124, 5.74], [0.438, 2.083, 5.97], [7.851, 6.899, 9.666], [2.792, 8.955, 5.326], [9.933, 6.573, 14.115], [8.675, 8.334, 9.83], [9.989, 7.147, 15.598], [0.105, 5.56, 11.94], [4.262, 6.788, 10.453], [0.823, 3.657, 5.585], [7.131, 5.818, 12.596], [5.674, 1.099, 9.89], [-0.099, 10.489, 10.719], [6.624, 2.512, 11.76], [2.57, 3.102, 10.957], [3.788, 9.513, 8.127], [1.086, 4.467, 8.036], [6.609, 2.054, 5.475], [2.963, 7.455, 6.157], [6.328, 7.012, 9.088], [4.731, 3.863, 5.85], [4.077, 2.946, 11.559], [5.166, 5.908, 9.438], [4.02, 1.155, 5.321], [1.697, 5.965, 11.914], [8.806, 9.065, 12.372], [6.88, 7.138, 13.467], [8.201, 5.135, 7.156], [9.337, 1.757, 5.727], [6.716, 5.608, 6.587], [1.949, 7.423, 11.158], [8.079, 3.522, 7.184], [2.84, 0.066, 7.359], [6.01, 0.874, 8.35], [2.308, 4.695, 11.102], [5.057, 2.26, 6.008], [9.622, 5.495, 6.386], [0.037, 1.594, 11.208], [6.594, 0.989, 11.201], [3.342, 8.028, 7.634], [1.396, 0.926, 5.28], [5.08, 5.308, 6.575], [4.713, 9.941, 13.198], [9.846, 5.169, 13.322], [7.493, 1.018, 7.671], [5.999, 10.427, 12.279], [8.284, 4.816, 13.135], [1.676, 6.366, 6.174], [7.675, 6.271, 11.136], [8.998, 9.611, 10.856], [10.23, 2.617, 9.924], [4.261, 6.503, 5.776], [3.469, 9.306, 9.748], [-0.05, 3.916, 14.142], [0.707, 5.04, 6.523], [3.412, 8.115, 10.864], [0.707, 1.94, 7.552], [9.556, 1.773, 12.457], [5.08, 1.998, 7.62], [7.915, 0.299, 10.612], [8.593, 4.9, 21.291], [1.953, 10.458, 19.022], [6.493, 7.913, 17.59], [3.341, 2.313, 22.396], [6.841, 2.314, 22.398], [4.99, 2.74, 18.702], [5.09, 6.262, 22.771], [7.572, 9.0, 13.907], [4.667, 0.662, 16.69], [5.03, 5.503, 19.092], [10.06, 9.931, 17.661], [5.071, 9.316, 17.409], [-0.163, 9.037, 21.015], [8.594, 3.458, 22.82], [3.341, 9.036, 21.012], [9.834, 6.051, 16.741], [8.405, 2.429, 15.999], [3.345, 6.314, 20.813], [6.676, 5.083, 17.095], [0.746, 8.08, 15.847], [6.836, 9.035, 21.013], [8.586, 10.149, 21.298], [6.839, 6.316, 20.813], [8.587, 1.014, 22.77], [1.514, 5.013, 19.135], [-0.221, 6.075, 18.722], [5.089, 10.152, 21.301], [6.846, 3.786, 21.004], [1.59, 3.455, 22.814], [3.679, 1.299, 18.713], [3.948, 8.79, 12.285], [2.895, 1.181, 15.548], [8.652, 8.245, 15.538], [-0.158, 6.316, 20.811], [5.094, 4.902, 21.289], [5.09, 1.017, 22.777], [-0.162, 7.559, 22.401], [2.558, 9.875, 16.068], [3.34, 7.56, 22.401], [1.274, 7.468, 18.616], [8.585, 8.704, 22.825], [7.06, 10.43, 17.207], [6.754, 1.42, 15.863], [3.754, 0.594, 13.721], [6.991, 6.207, 18.651], [-0.16, 2.313, 22.395], [1.589, 6.26, 22.767], [3.344, 3.784, 21.003], [1.59, 1.014, 22.768], [-0.163, 1.065, 20.812], [2.596, 2.169, 17.256], [8.39, 8.982, 17.437], [6.836, 7.56, 22.402], [3.429, 5.244, 16.948], [5.028, 4.063, 17.251], [1.589, 10.147, 21.296], [9.652, 2.052, 14.455], [3.093, 6.289, 18.631], [3.569, 8.051, 17.724], [8.599, 5.014, 19.184], [5.395, 2.89, 15.654], [8.73, 7.576, 18.789], [3.347, 1.065, 20.814], [1.589, 8.703, 22.824], [1.446, 9.162, 17.58], [4.908, 10.163, 19.137], [6.837, 1.066, 20.814], [-0.158, 3.785, 21.001], [5.086, 8.707, 22.83], [1.593, 4.899, 21.289], [8.59, 6.262, 22.769], [5.092, 3.46, 22.816], [4.311, 6.821, 14.839], [7.872, 0.482, 14.412], [0.856, 1.322, 14.987], [-0.066, 2.118, 18.361], [2.476, 4.04, 14.52], [1.208, 9.266, 13.615]]}, "run_times": ["melt and quench of 2 cells with the learned potential PET-MAD, 64 runs (150 atoms): 1,851 to 4,333 s each on 4 vCPUs (AMD EPYC, Intel Xeon).", "r²SCAN relaxation, 127 runs (150 atoms): 107 to 1,980 s each on 16 vCPUs (AMD EPYC, Intel Xeon).", "HSE06 single point, 4 runs (150 atoms): 478 to 861 s each on 16 vCPUs (AMD EPYC, Intel Xeon)."]}